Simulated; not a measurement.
{"formula": "La4Pt2I3", "space_group": "P-3m1", "property": "optical response and colour of a metal", "method": {"name": "r²SCAN+rVV10", "program": "dft", "known_error": "In our tests on 21 metals, its reflectance near 633 nm missed the measured one by 4 percentage points in the median, but by 19 to 28 in copper, TiN and AuAl₂, and in an earlier test by 38 in VN."}, "notes": ["The spectrum is that of independent particles, without local fields or spin–orbit coupling. The free electrons' damping isn't calculated, but taken as 0.1 eV. The transitions between bands are smeared by 0.1 eV, and their lifetimes, which would smooth peaks and dips, are left out.", "A reflectance is a flat surface's at normal incidence, and the colour is that of its mirror reflection in daylight. They and ε are means over polarisations. The film is free-standing and has that mean ε, and the sunlight is AM1.5G. The sphere is far smaller than the wavelength, and a value for a range is a mean over photon energy. The dip is the lowest clear local minimum from 390 to 750 nm, and its place is only rough.", "Local fields would change ε most for light polarised perpendicular to its layers. r²SCAN+rVV10 misplaces the f levels of La, so the transitions from or to them are unreliable.", "The lowest plasmon is taken as the first energy at which ε₁ rises through zero with an ε₂ under 2, or under 5 if that zero is sharp. The strongest peak of energy loss can lie far higher. Over 8 eV ε₁ often grazes zero, so the plasmon can be many eV wide, and another zero could have counted. Its energy hasn't been tested against measurement."], "structure": {"cell": {"a": 4.278, "c": 19.319}, "sites": [["La", "2c", 0, 0, 0.298], ["La", "2d", "1/3", "2/3", 0.131], ["Pt", "2d", "1/3", "2/3", 0.7903], ["I", "1a", 0, 0, 0], ["I", "2d", "1/3", "2/3", 0.4124]], "relaxed_in": "r²SCAN+rVV10", "starting_structure": "a calculated one from the Alexandria database"}, "values": {"unscreened_plasma_energy_of_free_electrons_eV": 1.98, "least_unscreened_plasma_energy_over_polarisations_eV": 0.44, "polarisation_of_plasmon_and_onset": "across c", "lowest_plasmon_eV": 10.33, "interband_onset_eV": null, "reflectance_percent": {"450 nm": 21, "550 nm": 23, "633 nm": 28, "650 nm": 32}, "permittivity_at_633_nm": {"ε1": 1.5, "ε2": 5.6}, "dip_in_reflectance": {"wavelength_nm": 480, "reflectance_percent": 18}, "interband_ε2": {"0.5 eV": 25, "0.75 eV": 24, "1 eV": 8.0, "1.25 eV": 8.2, "1.5 eV": 7.5, "2 eV": 5.1, "3 eV": 3.9, "5 eV": 6.4}, "colour_CIELAB": {"L*": 55, "a*": 5, "b*": 5, "C*": 7}, "sunlight_absorbed_by_an_opaque_piece_percent": 64, "daylight_through_a_10_nm_film_percent": 62, "width_of_hyperbolic_range_eV": 0.0, "absorption_of_a_small_sphere_in_water_um2_per_um3": {"400 to 700 nm": 15, "700 to 1350 nm": 11}, "mean_interband_ε2_from_800_to_2500_nm": 14}, "ground_state": {"method": "r²SCAN+rVV10", "program": "dft", "energy_above_hull_meV_per_atom": 13, "magnetic_order": "none"}, "notes_on_the_results": {"notes": ["The free electrons' plasma energy is 1.98 eV (2.4 across c and 0.4 along c). The plasmon is given for light polarised across c, where the crystal conducts best. That polarisation's ε₁ first rises through zero at 1.55 eV, but with an ε₂ of 7.4 that is too damped to count as a plasmon. The lowest zero that is sharp, or has little loss, is the plasmon at 10.33 eV.", "Up to 8 eV, the mean ε₂ of the transitions between bands has a local peak of 9.3 at 3.8 eV. For light polarised across c, the ε₂ of the transitions between bands is already over 1 at 0.3 eV, the lowest energy that is looked at, so no onset is given. A clear window, in which it stays under 1 just above the plasmon, is looked for only where the plasmon lies under 5 eV.", "At 633 nm, by axis, ε is 0.98 + 4.1i across c and 2.6 + 8.6i along c. Depending on the polarisation, it reflects 24% across c and 35% along c, a contrast of 11 points.", "Between 0.5 and 5 eV, a small sphere of it in water absorbs with its most prominent peak at 1.88 eV, where its cross-section for each volume is 22 μm² per μm³ and ε is 0.01 + 4.8i for the polarisation that absorbs most. By 5 eV that cross-section has risen further, to 45. The sphere's plasmon needs ε₁ near −3.5 and a small ε₂.", "From 0.3 eV, the lowest energy that is looked at, to 1.55 eV, ε₁ is negative for one polarisation and positive for another, and that is the widest of several such stretches. But to count as hyperbolic it has to be larger in size than ε₂ in both, and no such range is 0.05 eV wide. Within that stretch it comes nearest at 0.96 eV, where ε is −13 + 13i across c and 11 + 4.1i along c."]}, "run_times": {"this_property": ["r²SCAN+rVV10 single point with independent-particle optics (9 atoms, 300 k-points, 207 bands, k·p interpolation between the k-points): 4.1 min on 4 vCPUs (Intel Xeon)."]}}